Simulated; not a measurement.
{"formula": "Fr6BaCl8", "space_group": "Fm-3m", "property": "electric field gradients and quadrupole couplings", "method": {"name": "r²SCAN+rVV10", "program": "dft", "known_error": "In our tests on 74 crystals, 83 quadrupole couplings of various elements lay typically 10% from the measured ones, and within 25% four times in five, though small ones can be far off."}, "notes": ["The gradients are for atoms at rest. Vzz is the tensor's principal value of largest size. A coupling is the size of eQVzz/h, for the isotope's tabulated quadrupole moment Q (Stone, IAEA, INDC(NDS)-0833, 2021). A site's number counts its element's sites in the structure's order.", "We haven't compared a gradient at Fr with measurement, so the known error doesn't cover it.", "The values leave out spin–orbit coupling.", "The remaining notes are on the crystal's structure and ground state.", "Nearly all the compounds of Fr from which the hull is built are copies of like elements' compounds, so a missing competing phase is likelier than usual.", "The gap of a halide in r²SCAN+rVV10 is typically 25 to 35% too narrow, by our tests.", "With spin–orbit coupling a gap in r²SCAN+rVV10 is usually too narrow, so it needn't be nearer the real one than the gap without."], "structure": {"cell": {"a": 14.084}, "sites": [["Fr", "24d", 0, 0.25, 0.25], ["Ba", "4a", 0, 0, 0], ["Cl", "8c", 0.25, 0.25, 0.25], ["Cl", "24e", 0.2172, 0, 0]], "relaxed_in": "r²SCAN+rVV10", "starting_structure": "a guess, made by putting other elements into another crystal's structure, with its cell estimated from like compounds, by learned potentials and a fit to DFT's volumes"}, "values": {"sites": {"Fr": {"Vzz_1e21_V_per_m2": 9.41, "asymmetry": 0.79}, "Ba": {"Vzz_1e21_V_per_m2": 0.0}, "Cl1": {"Vzz_1e21_V_per_m2": 0.0}, "Cl2": {"Vzz_1e21_V_per_m2": 0.29, "asymmetry": 0.0, "Vzz_axis": "along ⟨100⟩ (towards a neighbouring Ba)", "isotope": "35Cl", "quadrupole_coupling_size_MHz": 0.563, "highest_NQR_line_MHz": 0.282}}}, "ground_state": {"method": "r²SCAN+rVV10", "program": "dft", "energy_above_hull_meV_per_atom": 69, "magnetic_order": "none"}, "notes_on_the_results": {"notes": ["By Löwdin's projections, Cl2's p orbital along the axis of Vzz holds 1.89 electrons, and the two across it 1.91 each on average. These counts move charge from anions to cations, so they compare only between sites with like neighbours, and to about 0.03 electron. In our tests an imbalance of under 0.2 electron followed the gradient poorly."]}, "run_times": {"this_property": ["r²SCAN+rVV10 single point with electric field gradients (15 atoms, 4×4×4 k-mesh): 37 s on 4 vCPUs (Intel Xeon).", "r²SCAN+rVV10 single point (15 atoms, 4×4×4 k-mesh): 41 s on 4 vCPUs (Intel Xeon).", "Together these used 5.2 vCPU-minutes."]}}